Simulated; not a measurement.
{"step": "IrCl3* + AlH2* → AlH2Cl* + IrCl2*", "face": "Ir(111)", "about": "Part of a network of reactions for the thermal atomic layer deposition of Ir on itself. The slab was cut from the crystal at rev-vdW-DF2's lattice (a = 3.859 Å), and is 11.1 Å thick, with its lowest 67% of atoms held. In rev-vdW-DF2's tests of this slab with Cl, CO and an adatom, a finer k-mesh than the energies' moved an energy of adsorption by up to 0.02 eV (1.0%), a wider cell (where the site was the same) by 0.05 eV (2.3%), and more held layers by 0.06 eV (2.9%), where the percentages are of those energies' mean size.", "method": "Plane-wave PAW DFT in our DFT code. rev-vdW-DF2 made the structures and vibrations, from starts that learned potentials proposed, and r²SCAN+rVV10, optB88-vdW and RPBE are single points on those structures. optB88-vdW is close kin to rev-vdW-DF2, so their agreement shows little, and RPBE has no dispersion, so it binds large fragments too weakly. A star marks what is adsorbed. Each fragment is alone in its cell on a clean face, where a film that grows is crowded and rough. Energies are electronic, with no zero-point energy unless they say so. The slab is Ir96, with its lowest 64 atoms held, in a cell of 1.03 nm² by 27.5 Å, with a dipole correction. Its k-mesh is 2×2 shifted for structures and 3×3 shifted for energies, which are extrapolated from a Gaussian smearing of 0.2 eV. Each energy had a search for lower electronic states. rev-vdW-DF2's also tested for a magnet, and the other methods have spin only where it found one. Wavenumbers are with the slab held still, so by the reduced mass the stretch of a bond to one of its atoms is too low, by up to about half where that atom is much the lighter. Reactants and products are each at their lowest found, and apart, from runs that aren't among those timed here. For a metal complex that any cycle doses, a whole silane, H2, O2, O3 and N2O, that is only among the forms in which it lands from the gas. Atoms count as bonded within 1.22 times the sum of their covalent radii plus 0.1 Å, and hollows of different stacking aren't told apart.", "search": "The learned potential PET-MAD began 36 scans and 80 guesses with the bonds half made, and refined the lowest. DFT tried 1 of the lowest paths, and a lower one may exist. Moves between sites and conformers are taken to be faster than the step. One calculator jumped between all these structures, which is the likely cause of any warning on its trajectory's energy.", "known_errors": ["Against 15 barriers of small molecules on Ru, Rh, Ir and NiAl, derived from measurements (three are those of functionals that match molecular beams, one of them RPBE), the mean absolute error was 0.41 eV (46% of the mean size) in rev-vdW-DF2, 0.50 (55%) in r²SCAN+rVV10, 0.35 (39%) in optB88-vdW and 0.16 (18%) in RPBE. On average rev-vdW-DF2 put the 7 from the gas 0.56 eV (77%) too low, the 5 splittings on the surface 0.29 eV (31%) too low and the 3 recombinations 0.28 eV (22%) too high. In rev-vdW-DF2, 29 differences between them of over 0.2 eV (0.87 on average) were 58% off, and 86% had the right sign. So rev-vdW-DF2 missed our pass mark (0.2 eV and 25%, with differences under 50% off and 85% right in sign). RPBE met it. Trends between faces are barely tested. No measured case had a halogen, a precursor or a large ligand, or was on Mo or a silicide.", "In all 26 whole reactions that were checked against tabulated enthalpies (of metal halides, carbonyls and RuO₄), all four methods put the way from the gaseous precursor to the film too far uphill, by a mean 1.6 to 1.9 eV a molecule (47% to 57% of the mean size). Their spread doesn't show this error, and how it's shared among the steps is unknown.", "A random 162 steps were searched again on PET-MAD alone, about three times as hard and from another seed. In rev-vdW-DF2 its top was over 0.1 eV lower (about 14% of a typical barrier) in 24, and that much higher in 11. Only 10 of the lower ones were converged saddles that lead to the products, and those were at most 0.5 eV lower.", "As a test of the program alone, VASP made r²SCAN+rVV10 single points on the same structures for 1099 steps of smaller fragments without spin. Its barriers differed from our DFT code's by a mean 0.004 eV (0.6% of their mean size), and by at most 0.03."], "outcome": "On the lowest proposed path DFT found no saddle, and its start relaxed straight to the products. The top is no stationary point: DFT relaxed it with its reacting coordinates held where PET-MAD's path was highest, and with springs on any other bond within the adsorbate that was about to part. Its distances from the slab were held too, as a first relaxation slid away from that point or was otherwise unsound.", "reaction_energy_eV": {"rev-vdW-DF2": -1.34, "r²SCAN+rVV10": -1.48, "optB88-vdW": -1.34, "RPBE": -1.64, "range": "0.30 eV, 21% of their mean size (0.14 eV without RPBE)", "signs": "agree"}, "in_rev-vdW-DF2": {"apart": {"IrCl3*": "Ir to 2 Ir; Cl to 1 Ir (×2)", "AlH2*": "Al to 3 Ir; H to 1 Ir", "AlH2Cl*": "Al to 3 Ir; H to 1 Ir (×2)", "IrCl2*": "Ir to 3 Ir; Cl to 1 Ir"}, "along_the_path": {"top": {"eV_against_the_top_on_the_structures_mesh": 0.0, "parting_Ir1–Cl2_Å": 2.66, "forming_Cl2–Al5_Å": 3.4, "bonded": "Ir to 3 Ir; Cl to 1 Ir (×2); Al to 3 Ir; H to 1 Ir"}, "after": {"eV_against_the_top_on_the_structures_mesh": -0.91, "parting_Ir1–Cl2_Å": 3.44, "forming_Cl2–Al5_Å": 2.27, "bonded": "Ir to 3 Ir; Cl to 1 Ir (×2); Al to 2 Ir; H to 1 Ir"}}, "at_the_top": {"bonds_to_the_slab_Å": {"Ir1–Ir(s)": [2.48, 2.5, 2.52], "Cl2–Ir(s)": [2.39], "Cl3–Ir(s)": [2.45], "Al5–Ir(s)": [2.38, 2.5, 2.76], "H6–Ir(s)": [1.64]}, "own_bonds_Å": {"Ir1–Cl2": 2.66, "Ir1–Cl3": 2.26, "Ir1–Cl4": 2.27, "Al5–H6": 1.9, "Al5–H7": 1.58}, "bader_charge_e": 0.58, "bader_charges_e": {"Ir1": 0.48, "Cl2": -0.38, "Cl3": -0.31, "Cl4": -0.37, "Al5": 2.07, "H6": -0.26, "H7": -0.65}, "work_function_eV": {"clean": 5.75, "with_it": 5.98}, "d_band_centre_of_the_bonded_atoms_when_clean_eV": -2.13, "largest_move_of_a_slab_atom_Å": 0.15, "wavenumbers_cm-1": "78i 13i 46 57 69 84 90 106 134 188 196 243 322 349 357 397 415 452 894 1913 1937", "structure_Å": "Ir1 0.00 0.00 1.87; Cl2 -2.23 1.35 2.41; Cl3 -0.06 -2.19 2.41; Cl4 0.88 0.68 3.85; Al5 -5.25 2.86 2.01; H6 -3.88 4.16 1.77; H7 -5.39 2.85 3.58; Ir(s) -1.46 -0.75 -0.02; Ir(s) 1.49 -0.74 0.03; Ir(s) 0.04 1.74 0.04; Ir(s) -2.71 1.64 0.09; Ir(s) 0.00 -3.04 0.11; Ir(s) -5.48 1.59 0.00; Ir(s) -6.83 4.01 0.06; Ir(s) -4.06 4.04 0.15"}}, "doubts": ["Some of these results are doubtful; see the notes after them."], "notes_on_the_results": {"doubts": ["AlH2* is 0.24 eV higher in rev-vdW-DF2 in the lowest pose found with no bond past the usual limit.", "AlH2Cl* is 1.02 eV higher in rev-vdW-DF2 in the lowest pose found with no bond past the usual limit.", "IrCl2* is 0.15 eV higher in rev-vdW-DF2 in the lowest pose found with no bond past the usual limit."]}, "run_times": ["a search for a fragment's poses with the learned potential PET-MAD (100 atoms): 907 s on 16 vCPUs (AMD EPYC).", "a search for a step's saddles with the learned potential PET-MAD (103 atoms): 4,809 s on 16 vCPUs (Intel Xeon).", "rev-vdW-DF2 search for a saddle and its ends in our DFT code, with the learned potential PET-MAD choosing the steps (103 atoms): 906 s on 16 vCPUs (AMD EPYC).", "rev-vdW-DF2 relaxation of a slab in our DFT code (96 atoms): 58 s on 16 vCPUs (AMD EPYC).", "rev-vdW-DF2 single point on a slab in our DFT code, with a search for lower electronic states, 3 runs (96 to 103 atoms): 30 to 671 s each on 16 vCPUs (AMD EPYC, Intel Xeon).", "r²SCAN+rVV10 single point on a slab in our DFT code, with a search for lower electronic states, 2 runs (96 to 103 atoms): 206 to 584 s each on 16 vCPUs (AMD EPYC, Intel Xeon).", "optB88-vdW single point on a slab in our DFT code, with a search for lower electronic states, 2 runs (96 to 103 atoms): 52 to 154 s each on 16 vCPUs (AMD EPYC, Intel Xeon).", "RPBE single point on a slab in our DFT code, with a search for lower electronic states, 2 runs (96 to 103 atoms): 39 to 64 s each on 16 vCPUs (AMD EPYC).", "rev-vdW-DF2 relaxation of a held top in our DFT code, with the learned potential PET-MAD choosing the steps (103 atoms): 508 s on 16 vCPUs (Intel Xeon).", "rev-vdW-DF2 force constants of an adsorbate by finite differences in our DFT code, 2 runs (103 atoms): 583 to 720 s each on 16 vCPUs (AMD EPYC, Intel Xeon)."]}